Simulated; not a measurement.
{"formula": "Co3GaAl2", "space_group": "P4/mmm", "property": "electric field gradients and quadrupole couplings", "method": {"name": "r²SCAN", "program": "dft", "known_error": "In our tests on 74 crystals, none a known magnet or with a U, 83 quadrupole couplings lay typically 10% from the measured ones, but small ones can be far off, and in four salts with nearly degenerate d orbitals Fe's Mössbauer splittings were mostly 1.6 to 3 times too large."}, "notes": ["The gradients are for atoms at rest. Vzz is the tensor's principal value of largest size. A coupling is the size of eQVzz/h, for the isotope's tabulated quadrupole moment Q (Stone, IAEA, INDC(NDS)-0833, 2021). A site's number counts its element's sites in the structure's order.", "The gradients are those of the magnetic state, whose order, uneven filling of the orbitals or slight distortion can give a site a gradient or an asymmetry that the structure's symmetry forbids. Where it makes a site's atoms differ, the largest is given. An NQR line leaves out the hyperfine field of that order, which would split it.", "The remaining notes are on the crystal's structure and ground state.", "r²SCAN can give a metal moments that are too large, or that the real one lacks, and can choose the wrong order."], "caution": "Some of these results are doubtful; see the notes after them.", "values": {"sites": {"Co1": {"Vzz_1e21_V_per_m2": 1.28, "asymmetry": 0.22, "isotope": "59Co", "quadrupole_coupling_size_MHz": 13.0, "highest_NQR_line_MHz": 2.78}, "Co2": {"Vzz_1e21_V_per_m2": 1.58, "asymmetry": 0.28, "isotope": "59Co", "quadrupole_coupling_size_MHz": 16.1, "highest_NQR_line_MHz": 3.42}, "Ga": {"Vzz_1e21_V_per_m2": 0.96, "asymmetry": 0.7, "isotope": "69Ga", "quadrupole_coupling_size_MHz": 3.96, "highest_NQR_line_MHz": 2.14}, "Al": {"Vzz_1e21_V_per_m2": 0.27, "asymmetry": 0.73, "Vzz_axis": "along c", "isotope": "27Al", "quadrupole_coupling_size_MHz": 0.965, "highest_NQR_line_MHz": 0.267}}}, "structure": {"cell": {"a": 2.858, "c": 8.432}, "sites": [["Co", "1a", 0, 0, 0], ["Co", "2g", 0, 0, 0.3333], ["Ga", "1d", 0.5, 0.5, 0.5], ["Al", "2h", 0.5, 0.5, 0.1656]], "relaxed_in": "r²SCAN", "starting_structure": "a calculated one from the Alexandria database"}, "ground_state": {"method": "r²SCAN", "program": "dft", "energy_above_hull_meV_per_atom": 0, "magnetic_order": "antiferromagnetic"}, "notes_on_the_results": {"notes": ["By Löwdin's projections, Al's p orbital along the axis of Vzz holds 0.79 electrons, and the two across it 0.81 each on average. These counts move charge from anions to cations, so they compare only between sites with like neighbours, and to about 0.03 electron. In our tests an imbalance of under 0.2 electron followed the gradient poorly.", "At Co1, Co2 and Ga, a coarser mesh of k-points may change the gradient by up to a quarter, or by 0.04 × 10²¹ V/m² where it is small.", "The remaining notes are on the crystal's structure and ground state.", "In its magnetic order, a distortion strains the crystal by up to 1.6%, which is averaged out in the structure that is given."]}, "run_times": {"this_property": ["r²SCAN single point with electric field gradients, 2 runs (12 atoms, spin-polarised): 29 s (648 k-points) and 57 s (1,404 k-points) on 16 vCPUs (AMD EPYC).", "r²SCAN single point (12 atoms, 800 k-points, spin-polarised): 51 s on 16 vCPUs (AMD EPYC).", "Together these used 37 vCPU-minutes."]}}